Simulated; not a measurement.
{"material": "Si₀.₁₅₆₂₅Ge₀.₈₄₃₇₅/Si₀.₇₁₈₇₅Ge₀.₂₈₁₂₅ on Si₀.₂₅Ge₀.₇₅(110)", "family": "junctions of silicon, germanium and tin", "design": {"substrate": "Si0.25Ge0.75", "face": "110", "first": "Si0.15625Ge0.84375", "second": "Si0.71875Ge0.28125"}, "junction": "Si₀.₁₅₆₂₅Ge₀.₈₄₃₇₅/Si₀.₇₁₈₇₅Ge₀.₂₈₁₂₅ on Si₀.₂₅Ge₀.₇₅(110)", "substrate": "Si0.25Ge0.75", "face": "110", "method": "VASP. Each layer is strained to the substrate's lattice and relaxed in r²SCAN+rVV10. Its band edges are HSE06's, plus the shift that spin–orbit coupling gives the valence edge in r²SCAN. A superlattice of the two, relaxed in r²SCAN, lines them up. An alloy's conduction edge is the centre of its lowest unfolded valley. Its valence edge comes from the centre of its cell's three top levels, split again by the standard three-band formula, with its parents' calculated splitting under this strain and the cell's own strength of spin–orbit coupling.", "check_against_measurements": {"summary": "Against 19 measured junctions on (001), the barrier for holes missed by 0.10 eV on average, which passed narrowly. Most were measured by only one laboratory each, 17 have pure silicon as one side, and only three differ in tin, by up to 10%. The four barriers for electrons all join silicon to alloys with at most 35% germanium, so those in germanium-rich or tin alloys are unchecked, as are junctions of germanium with its tin alloys, the (110) face and the gaps.", "properties": {"barrier for holes": {"bar": "met", "least_change_taken_as_resolved": "0.2 eV"}, "barrier for electrons": {"bar": "missed, with only four measured junctions against the six needed, though those were 0.05 eV off on average", "least_change_taken_as_resolved": "0.2 eV"}}}, "limits": "The atoms are at rest and the interfaces abrupt. Each layer is taken as coherent and uniform, whether or not it could be grown so. This method's gaps are mostly too small, by up to about 0.3 eV in cubic III–V compounds, 0.5 in cubic II–VI ones and 0.9 in ZnO, so it can close a narrow gap that is really open. Against the centre of the top levels in cells of 256 atoms, in r²SCAN without spin–orbit coupling, an alloy's valence edge was mostly within 0.04 eV, but up to 0.12 too low in alloys of very unlike anions, whose highest, partly localised level lay up to 0.18 above it. The small cell also mixes the valleys, so the conduction edge can lie 0.3 eV above the cell's lowest level, and is then uncertain by about 0.1.", "definition": "A barrier is the step in energy that a carrier meets in passing from the first layer into the second, as the mean of the superlattice's two interfaces. For electrons it is the second layer's conduction edge less the first's, and for holes the first layer's valence edge less the second's.", "barriers_eV": {"HSE06": {"electrons": -0.343, "holes": 0.31}, "HSE06 with spin–orbit coupling": {"electrons": -0.343, "holes": 0.381}}, "alignment_as_calculated": "of type II, with electrons in the second layer and holes in the first, whose edges lie 0.54 eV apart", "first_layer": {"material": "Si0.15625Ge0.84375", "cell": "one special quasirandom structure of 32 atoms", "unstrained_a_by_Vegards_law_A": 5.616, "mean_strain_in_plane_percent": -0.36, "strain_along_growth_axis_percent": 0.06, "mean_tensile_stress_in_plane_GPa": -0.5, "mean_bond_lengths_A": {"Ge–Ge": 2.439, "Si–Ge": 2.4, "Si–Si": 2.365}, "band_gap_eV": {"HSE06": 0.967, "HSE06 with spin–orbit coupling": 0.885}, "HSE06_valleys_above_conduction_edge_eV": {"L": [0.05, 0.06, 0.0, 0.01], "Δ": [0.05, 0.05, 0.02], "X": [0.17, 0.18, 0.14], "Γ": [0.46]}, "splitting_of_top_two_valence_bands_from_its_parents_under_this_strain_eV": 0.031, "small_cells_own_highest_level_above_the_valence_edge_eV": -0.005, "structure_before_relaxing": {"cell_A": [[7.914, 0.0, 0.0], [0.0, 11.192, 0.0], [0.0, 0.0, 7.959]], "symbols": ["Si", "Ge", "Ge", "Ge", "Ge", "Ge", "Si", "Si", "Si", "Ge", "Ge", "Ge", "Ge", "Ge", "Ge", "Ge", "Ge", "Ge", "Ge", "Ge", "Ge", "Ge", "Ge", "Ge", "Si", "Ge", "Ge", "Ge", "Ge", "Ge", "Ge", "Ge"], "positions_A": [[0.0, 0.0, 0.995], [0.0, 1.399, 2.985], [1.978, 2.798, 2.985], [1.978, 4.197, 0.995], [0.0, 0.0, 4.975], [0.0, 1.399, 6.964], [1.978, 2.798, 6.964], [1.978, 4.197, 4.975], [0.0, 5.596, 0.995], [0.0, 6.995, 2.985], [1.978, 8.394, 2.985], [1.978, 9.793, 0.995], [0.0, 5.596, 4.975], [0.0, 6.995, 6.964], [1.978, 8.394, 6.964], [1.978, 9.793, 4.975], [3.957, 0.0, 0.995], [3.957, 1.399, 2.985], [5.935, 2.798, 2.985], [5.935, 4.197, 0.995], [3.957, 0.0, 4.975], [3.957, 1.399, 6.964], [5.935, 2.798, 6.964], [5.935, 4.197, 4.975], [3.957, 5.596, 0.995], [3.957, 6.995, 2.985], [5.935, 8.394, 2.985], [5.935, 9.793, 0.995], [3.957, 5.596, 4.975], [3.957, 6.995, 6.964], [5.935, 8.394, 6.964], [5.935, 9.793, 4.975]]}, "structure_after_relaxing": {"cell_A": [[7.914, 0.0, 0.0], [0.0, 11.192, 0.0], [0.0, 0.0, 7.947]], "symbols": ["Si", "Ge", "Ge", "Ge", "Ge", "Ge", "Si", "Si", "Si", "Ge", "Ge", "Ge", "Ge", "Ge", "Ge", "Ge", "Ge", "Ge", "Ge", "Ge", "Ge", "Ge", "Ge", "Ge", "Si", "Ge", "Ge", "Ge", "Ge", "Ge", "Ge", "Ge"], "positions_A": [[0.008, 0.014, 0.988], [0.006, 1.387, 2.952], [1.974, 2.828, 2.994], [1.979, 4.218, 0.966], [0.004, 0.008, 4.97], [0.031, 1.41, 6.98], [1.974, 2.826, 6.94], [1.974, 4.168, 4.992], [0.005, 5.591, 0.99], [0.009, 6.959, 2.957], [1.974, 8.389, 2.968], [1.951, 9.814, 0.993], [0.031, 5.569, 4.972], [0.004, 6.965, 6.977], [1.974, 8.389, 6.966], [1.978, 9.779, 4.967], [3.948, 0.014, 0.989], [3.951, 1.41, 2.979], [5.94, 2.805, 2.968], [5.935, 4.241, 0.993], [3.953, 0.007, 4.971], [3.926, 1.433, 6.954], [5.94, 2.805, 6.965], [5.94, 4.189, 4.967], [3.952, 5.592, 0.99], [3.948, 6.965, 2.953], [5.94, 8.383, 2.972], [5.963, 9.82, 0.989], [3.926, 5.569, 4.972], [3.953, 6.972, 6.982], [5.94, 8.384, 6.962], [5.936, 9.784, 4.97]]}}, "second_layer": {"material": "Si0.71875Ge0.28125", "cell": "one special quasirandom structure of 32 atoms", "unstrained_a_by_Vegards_law_A": 5.493, "mean_strain_in_plane_percent": 1.88, "strain_along_growth_axis_percent": -0.93, "mean_tensile_stress_in_plane_GPa": 4.0, "mean_bond_lengths_A": {"Ge–Ge": 2.446, "Si–Ge": 2.421, "Si–Si": 2.379}, "band_gap_eV": {"HSE06": 0.934, "HSE06 with spin–orbit coupling": 0.923}, "HSE06_valleys_above_conduction_edge_eV": {"Δ": [0.0, 0.0, 0.05], "X": [0.12, 0.12, 0.05], "L": [0.44, 0.43, 0.72, 0.73], "Γ": [1.63]}, "splitting_of_top_two_valence_bands_from_its_parents_under_this_strain_eV": 0.202, "small_cells_own_highest_level_above_the_valence_edge_eV": 0.013, "structure_before_relaxing": {"cell_A": [[7.914, 0.0, 0.0], [0.0, 11.192, 0.0], [0.0, 0.0, 7.682]], "symbols": ["Si", "Si", "Si", "Si", "Ge", "Si", "Si", "Si", "Ge", "Si", "Si", "Ge", "Ge", "Ge", "Ge", "Si", "Si", "Si", "Si", "Si", "Si", "Si", "Ge", "Si", "Si", "Ge", "Si", "Si", "Si", "Si", "Ge", "Si"], "positions_A": [[0.0, 0.0, 0.96], [0.0, 1.399, 2.881], [1.978, 2.798, 2.881], [1.978, 4.197, 0.96], [0.0, 0.0, 4.801], [0.0, 1.399, 6.722], [1.978, 2.798, 6.722], [1.978, 4.197, 4.801], [0.0, 5.596, 0.96], [0.0, 6.995, 2.881], [1.978, 8.394, 2.881], [1.978, 9.793, 0.96], [0.0, 5.596, 4.801], [0.0, 6.995, 6.722], [1.978, 8.394, 6.722], [1.978, 9.793, 4.801], [3.957, 0.0, 0.96], [3.957, 1.399, 2.881], [5.935, 2.798, 2.881], [5.935, 4.197, 0.96], [3.957, 0.0, 4.801], [3.957, 1.399, 6.722], [5.935, 2.798, 6.722], [5.935, 4.197, 4.801], [3.957, 5.596, 0.96], [3.957, 6.995, 2.881], [5.935, 8.394, 2.881], [5.935, 9.793, 0.96], [3.957, 5.596, 4.801], [3.957, 6.995, 6.722], [5.935, 8.394, 6.722], [5.935, 9.793, 4.801]]}, "structure_after_relaxing": {"cell_A": [[7.914, 0.0, 0.0], [0.0, 11.192, 0.0], [0.0, 0.0, 7.696]], "symbols": ["Si", "Si", "Si", "Si", "Ge", "Si", "Si", "Si", "Ge", "Si", "Si", "Ge", "Ge", "Ge", "Ge", "Si", "Si", "Si", "Si", "Si", "Si", "Si", "Ge", "Si", "Si", "Ge", "Si", "Si", "Si", "Si", "Ge", "Si"], "positions_A": [[-0.022, 0.027, 0.969], [-0.004, 1.445, 2.866], [1.994, 2.779, 2.882], [2.008, 4.174, 0.966], [0.004, -0.0, 4.802], [0.02, 1.413, 6.753], [1.986, 2.777, 6.738], [2.005, 4.168, 4.805], [0.003, 5.561, 1.001], [0.001, 7.046, 2.891], [1.964, 8.391, 2.906], [1.982, 9.837, 0.993], [-0.0, 5.554, 4.772], [-0.004, 6.999, 6.731], [2.017, 8.388, 6.712], [2.008, 9.809, 4.78], [3.978, 0.023, 0.977], [3.961, 1.414, 2.888], [5.92, 2.786, 2.886], [5.906, 4.195, 0.99], [3.954, -0.0, 4.793], [3.936, 1.379, 6.73], [5.927, 2.783, 6.734], [5.91, 4.19, 4.782], [3.954, 5.561, 0.951], [3.957, 7.002, 2.886], [5.95, 8.414, 2.883], [5.931, 9.84, 0.987], [3.958, 5.556, 4.822], [3.961, 6.948, 6.735], [5.896, 8.41, 6.738], [5.907, 9.817, 4.785]]}}, "superlattice_before_relaxing": {"cell_A": [[7.914, 0.0, 0.0], [0.0, 11.192, 0.0], [0.0, 0.0, 31.285]], "symbols": ["Si", "Ge", "Ge", "Ge", "Ge", "Ge", "Si", "Si", "Si", "Ge", "Ge", "Ge", "Ge", "Ge", "Ge", "Ge", "Ge", "Ge", "Ge", "Ge", "Ge", "Ge", "Ge", "Ge", "Si", "Ge", "Ge", "Ge", "Ge", "Ge", "Ge", "Ge", "Si", "Ge", "Ge", "Ge", "Ge", "Ge", "Si", "Si", "Si", "Ge", "Ge", "Ge", "Ge", "Ge", "Ge", "Ge", "Ge", "Ge", "Ge", "Ge", "Ge", "Ge", "Ge", "Ge", "Si", "Ge", "Ge", "Ge", "Ge", "Ge", "Ge", "Ge", "Si", "Si", "Si", "Si", "Ge", "Si", "Si", "Si", "Ge", "Si", "Si", "Ge", "Ge", "Ge", "Ge", "Si", "Si", "Si", "Si", "Si", "Si", "Si", "Ge", "Si", "Si", "Ge", "Si", "Si", "Si", "Si", "Ge", "Si", "Si", "Si", "Si", "Si", "Ge", "Si", "Si", "Si", "Ge", "Si", "Si", "Ge", "Ge", "Ge", "Ge", "Si", "Si", "Si", "Si", "Si", "Si", "Si", "Ge", "Si", "Si", "Ge", "Si", "Si", "Si", "Si", "Ge", "Si"], "positions_A": [[0.008, 0.014, 0.988], [0.006, 1.387, 2.952], [1.974, 2.828, 2.994], [1.979, 4.218, 0.966], [0.004, 0.008, 4.97], [0.031, 1.41, 6.98], [1.974, 2.826, 6.94], [1.974, 4.168, 4.992], [0.005, 5.591, 0.99], [0.009, 6.959, 2.957], [1.974, 8.389, 2.968], [1.951, 9.814, 0.993], [0.031, 5.569, 4.972], [0.004, 6.965, 6.977], [1.974, 8.389, 6.966], [1.978, 9.779, 4.967], [3.948, 0.014, 0.989], [3.951, 1.41, 2.979], [5.94, 2.805, 2.968], [5.935, 4.241, 0.993], [3.953, 0.007, 4.971], [3.926, 1.433, 6.954], [5.94, 2.805, 6.965], [5.94, 4.189, 4.967], [3.952, 5.592, 0.99], [3.948, 6.965, 2.953], [5.94, 8.383, 2.972], [5.963, 9.82, 0.989], [3.926, 5.569, 4.972], [3.953, 6.972, 6.982], [5.94, 8.384, 6.962], [5.936, 9.784, 4.97], [0.008, 0.014, 8.935], [0.006, 1.387, 10.899], [1.974, 2.828, 10.941], [1.979, 4.218, 8.912], [0.004, 0.008, 12.917], [0.031, 1.41, 14.926], [1.974, 2.826, 14.886], [1.974, 4.168, 12.939], [0.005, 5.591, 8.936], [0.009, 6.959, 10.904], [1.974, 8.389, 10.915], [1.951, 9.814, 8.94], [0.031, 5.569, 12.918], [0.004, 6.965, 14.924], [1.974, 8.389, 14.912], [1.978, 9.779, 12.914], [3.948, 0.014, 8.935], [3.951, 1.41, 10.926], [5.94, 2.805, 10.914], [5.935, 4.241, 8.939], [3.953, 0.007, 12.918], [3.926, 1.433, 14.9], [5.94, 2.805, 14.912], [5.94, 4.189, 12.914], [3.952, 5.592, 8.936], [3.948, 6.965, 10.9], [5.94, 8.383, 10.918], [5.963, 9.82, 8.936], [3.926, 5.569, 12.918], [3.953, 6.972, 14.928], [5.94, 8.384, 14.908], [5.936, 9.784, 12.917], [7.892, 0.027, 16.862], [7.91, 1.445, 18.759], [1.994, 2.779, 18.775], [2.008, 4.174, 16.86], [0.004, 11.192, 20.695], [0.02, 1.413, 22.647], [1.986, 2.777, 22.631], [2.005, 4.168, 20.699], [0.003, 5.561, 16.895], [0.001, 7.046, 18.784], [1.964, 8.391, 18.8], [1.982, 9.837, 16.886], [7.914, 5.554, 20.665], [7.91, 6.999, 22.624], [2.017, 8.388, 22.606], [2.008, 9.809, 20.673], [3.978, 0.023, 16.871], [3.961, 1.414, 18.782], [5.92, 2.786, 18.78], [5.906, 4.195, 16.884], [3.954, 11.192, 20.686], [3.936, 1.379, 22.624], [5.927, 2.783, 22.627], [5.91, 4.19, 20.675], [3.954, 5.561, 16.845], [3.957, 7.002, 18.78], [5.95, 8.414, 18.776], [5.931, 9.84, 16.881], [3.958, 5.556, 20.715], [3.961, 6.948, 22.628], [5.896, 8.41, 22.631], [5.907, 9.817, 20.678], [7.892, 0.027, 24.558], [7.91, 1.445, 26.455], [1.994, 2.779, 26.471], [2.008, 4.174, 24.556], [0.004, 11.192, 28.391], [0.02, 1.413, 30.343], [1.986, 2.777, 30.327], [2.005, 4.168, 28.395], [0.003, 5.561, 24.591], [0.001, 7.046, 26.48], [1.964, 8.391, 26.496], [1.982, 9.837, 24.582], [7.914, 5.554, 28.361], [7.91, 6.999, 30.32], [2.017, 8.388, 30.302], [2.008, 9.809, 28.369], [3.978, 0.023, 24.567], [3.961, 1.414, 26.478], [5.92, 2.786, 26.475], [5.906, 4.195, 24.58], [3.954, 11.192, 28.382], [3.936, 1.379, 30.32], [5.927, 2.783, 30.323], [5.91, 4.19, 28.371], [3.954, 5.561, 24.54], [3.957, 7.002, 26.476], [5.95, 8.414, 26.472], [5.931, 9.84, 24.577], [3.958, 5.556, 28.411], [3.961, 6.948, 30.324], [5.896, 8.41, 30.327], [5.907, 9.817, 28.374]]}, "superlattice_after_relaxing": {"cell_A": [[7.914, 0.0, 0.0], [0.0, 11.192, 0.0], [0.0, 0.0, 31.285]], "symbols": ["Si", "Ge", "Ge", "Ge", "Ge", "Ge", "Si", "Si", "Si", "Ge", "Ge", "Ge", "Ge", "Ge", "Ge", "Ge", "Ge", "Ge", "Ge", "Ge", "Ge", "Ge", "Ge", "Ge", "Si", "Ge", "Ge", "Ge", "Ge", "Ge", "Ge", "Ge", "Si", "Ge", "Ge", "Ge", "Ge", "Ge", "Si", "Si", "Si", "Ge", "Ge", "Ge", "Ge", "Ge", "Ge", "Ge", "Ge", "Ge", "Ge", "Ge", "Ge", "Ge", "Ge", "Ge", "Si", "Ge", "Ge", "Ge", "Ge", "Ge", "Ge", "Ge", "Si", "Si", "Si", "Si", "Ge", "Si", "Si", "Si", "Ge", "Si", "Si", "Ge", "Ge", "Ge", "Ge", "Si", "Si", "Si", "Si", "Si", "Si", "Si", "Ge", "Si", "Si", "Ge", "Si", "Si", "Si", "Si", "Ge", "Si", "Si", "Si", "Si", "Si", "Ge", "Si", "Si", "Si", "Ge", "Si", "Si", "Ge", "Ge", "Ge", "Ge", "Si", "Si", "Si", "Si", "Si", "Si", "Si", "Ge", "Si", "Si", "Ge", "Si", "Si", "Si", "Si", "Ge", "Si"], "positions_A": [[0.007, 0.028, 0.961], [0.006, 1.388, 2.941], [1.973, 2.837, 3.0], [1.986, 4.21, 0.96], [0.004, 0.013, 4.965], [0.032, 1.414, 6.978], [1.974, 2.832, 6.944], [1.974, 4.172, 4.998], [0.005, 5.585, 0.992], [0.01, 6.956, 2.956], [1.973, 8.397, 2.958], [1.957, 9.819, 0.978], [0.032, 5.575, 4.975], [0.004, 6.97, 6.98], [1.974, 8.394, 6.965], [1.977, 9.781, 4.963], [3.949, 0.038, 0.96], [3.95, 1.417, 2.969], [5.94, 2.812, 2.962], [5.929, 4.234, 0.976], [3.953, 0.011, 4.963], [3.925, 1.436, 6.952], [5.94, 2.81, 6.966], [5.941, 4.193, 4.965], [3.952, 5.609, 0.963], [3.948, 6.968, 2.94], [5.941, 8.388, 2.965], [5.955, 9.826, 0.98], [3.926, 5.575, 4.965], [3.953, 6.975, 6.978], [5.94, 8.389, 6.965], [5.937, 9.786, 4.969], [0.009, 0.021, 8.935], [0.007, 1.391, 10.901], [1.973, 2.837, 10.954], [1.979, 4.222, 8.918], [0.004, 0.015, 12.922], [0.028, 1.416, 14.934], [1.982, 2.831, 14.918], [1.978, 4.169, 12.959], [0.005, 5.594, 8.934], [0.01, 6.959, 10.899], [1.974, 8.395, 10.916], [1.95, 9.82, 8.941], [0.031, 5.575, 12.916], [0.0, 6.987, 14.906], [1.983, 8.399, 14.925], [1.981, 9.782, 12.919], [3.948, 0.021, 8.941], [3.951, 1.418, 10.937], [5.941, 2.811, 10.924], [5.935, 4.245, 8.943], [3.954, 0.017, 12.932], [3.93, 1.409, 14.947], [5.934, 2.818, 14.945], [5.937, 4.191, 12.93], [3.952, 5.596, 8.934], [3.949, 6.969, 10.896], [5.941, 8.387, 10.927], [5.964, 9.826, 8.942], [3.927, 5.578, 12.917], [3.958, 6.964, 14.937], [5.932, 8.414, 14.949], [5.934, 9.788, 12.932], [7.894, 0.017, 16.889], [7.91, 1.444, 18.769], [1.993, 2.77, 18.771], [2.003, 4.18, 16.865], [0.004, 11.187, 20.701], [0.021, 1.41, 22.649], [1.986, 2.772, 22.627], [2.006, 4.161, 20.693], [0.004, 5.565, 16.891], [-0.0, 7.047, 18.784], [1.965, 8.383, 18.807], [1.975, 9.836, 16.902], [7.913, 5.546, 20.661], [7.909, 6.993, 22.622], [2.017, 8.382, 22.606], [2.009, 9.807, 20.676], [3.977, 0.002, 16.898], [3.961, 1.408, 18.791], [5.921, 2.779, 18.783], [5.912, 4.202, 16.9], [3.954, 11.189, 20.693], [3.935, 1.377, 22.624], [5.927, 2.777, 22.625], [5.908, 4.184, 20.676], [3.954, 5.541, 16.872], [3.958, 6.997, 18.789], [5.95, 8.41, 18.781], [5.939, 9.839, 16.891], [3.957, 5.548, 20.72], [3.961, 6.942, 22.632], [5.895, 8.405, 22.628], [5.906, 9.815, 20.68], [7.892, 0.023, 24.558], [7.909, 1.441, 26.452], [1.994, 2.771, 26.461], [2.008, 4.169, 24.55], [0.004, 11.186, 28.387], [0.026, 1.41, 30.336], [1.98, 2.772, 30.295], [2.002, 4.165, 28.377], [0.003, 5.556, 24.593], [-0.001, 7.044, 26.484], [1.964, 8.387, 26.493], [1.981, 9.833, 24.58], [7.914, 5.547, 28.365], [7.913, 6.979, 30.34], [2.011, 8.378, 30.291], [2.005, 9.807, 28.364], [3.978, 0.017, 24.561], [3.96, 1.407, 26.468], [5.919, 2.78, 26.467], [5.905, 4.19, 24.575], [3.953, 11.185, 28.369], [3.93, 1.404, 30.276], [5.933, 2.769, 30.291], [5.911, 4.187, 28.356], [3.954, 5.554, 24.543], [3.957, 6.996, 26.478], [5.949, 8.411, 26.464], [5.931, 9.837, 24.57], [3.955, 5.546, 28.413], [3.957, 6.954, 30.318], [5.903, 8.382, 30.289], [5.909, 9.814, 28.361]]}, "run_times": ["r²SCAN+rVV10 relaxation of a strained layer in VASP, 2 runs (32 atoms): 901 to 2,964 s each on 16 vCPUs (AMD EPYC, Intel Xeon).", "r²SCAN and HSE06 levels of a strained layer in VASP, 2 runs (32 atoms): 1,055 to 2,499 s each on 16 vCPUs (AMD EPYC).", "r²SCAN levels of a strained layer, without and with spin–orbit coupling, in VASP, 2 runs (32 atoms): 562 to 1,213 s each on 16 vCPUs (AMD EPYC).", "r²SCAN relaxation of the superlattice in VASP (128 atoms): 1,413 s on 60 vCPUs (AMD EPYC)."]}